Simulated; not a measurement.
{"formula": "InAl3P4", "space_group": "P-43m", "property": "point defect", "of": {"defect": "interstitial P"}, "method": {"name": "r²SCAN supercell at one k-point, searched from several starting structures in PBEsol, corrected for its size, and set against HSE06's band edges, with the energies of the states that are stable or nearly so from a larger supercell of 96 atoms", "program": "VASP 6.6.1, with our DFT code for the band edges and the permittivity, and pydefect 0.10.1 for the correction", "known_error": "This sort of defect wasn't checked systematically, but donors' levels deeper than 0.1 eV were 0.4 eV from measured ones on average, and anion vacancies' 0.6 eV; formation energies were 0.5 eV off for Schottky and Frenkel pairs, nearly all in halides, and a like calculation of neutral oxygen vacancies was 0.8 eV off; those tests had no larger supercell."}, "notes": ["The remaining notes are on the crystal's structure and ground state.", "The gap in r²SCAN is typically 20 to 30% too narrow, by our tests."], "caution": "Some of these results are doubtful; see the notes after them.", "values": {"host_band_gap_eV": 2.41, "stable_charges": [3, 1, -1], "further_charges_may_be_stable": true, "transition_levels": [{"charges": "+3/+1", "above_valence_band_eV": 0.02, "below_conduction_band_eV": 2.39}, {"charges": "+1/-1", "above_valence_band_eV": 1.57, "below_conduction_band_eV": 0.84}], "formation_energy_with_fermi_level_at_valence_band_top_eV": {"+3": 1.64, "+2": 1.73, "+1": 1.67, "0": 3.26, "-1": 4.82}, "formation_energy_with_fermi_level_in_mid_gap_eV": 2.88, "growth_for_these_energies": {"favours_the_defect": "most", "chemical_potentials_from_elements_at_0_K_eV": {"P": 0.0}, "in_equilibrium_with": ["the phases into which the crystal would decompose, in its place", "elemental P"]}, "opposite_growth": {"chemical_potentials_from_elements_at_0_K_eV": {"P": -0.76}, "in_equilibrium_with": ["the phases into which the crystal would decompose, in its place", "elemental In", "solid AlP from the Materials Project"], "adds_to_formation_energy_eV": 0.75}, "capture_of_a_carrier": {"charge_before": -1, "captures": "hole", "zero_phonon_line_eV": 1.56, "relaxation_energy_eV": 0.25, "mean_phonon_energy_meV": 41, "huang_rhys_factor": 6.0, "classical_barrier_to_nonradiative_capture_eV": 1.75, "emission_peak_if_radiative_eV": 1.31, "emission_width_at_300_K_eV": 0.29}}, "structure": {"cell": {"a": 5.58}, "sites": [["In", "1a", 0, 0, 0], ["Al", "3c", 0, 0.5, 0.5], ["P", "4e", 0.261, 0.261, 0.261]], "relaxed_in": "r²SCAN", "starting_structure": "an ordered model of a disordered alloy, made by putting other elements into a structure from the Materials Project or the Crystallography Open Database and relaxing it with the learned potential PET-OMat"}, "ground_state": {"method": "r²SCAN", "program": "our DFT code", "energy_above_hull_meV_per_atom": 12, "magnetic_order": "none"}, "notes_on_the_results": {"notes": ["Charges from +3 to −3 were calculated, in a supercell of 48 atoms whose images lie 9.7 Å apart. There, at one mean-value k-point, away from Γ, VASP relaxed 38 defect structures with PBEsol, and then, with r²SCAN, the best at each charge that the defect held. A relaxation stops, often at its first step in the second functional, once it is predicted to gain under 4 meV more in the first or 8 meV in the second, and that gain is counted. One that runs out of steps may have up to 50 meV left. The size correction (after Kumagai and Oba) uses a static permittivity of 10.2.", "Aligned by the mean electrostatic potential, HSE06's valence-band top lies 0.30 eV below r²SCAN's, and its conduction-band bottom 0.05 eV above r²SCAN's, whose gap is 2.06 eV with the supercell's settings. Unless it is said below, a deep level stays put while those edges move, so its depth changes by that edge's shift.", "With r²SCAN, VASP also relaxed the states that are stable or nearly so in a larger supercell, of 96 atoms whose images lie 13.7 Å apart, and corrected them likewise. That changed their energies by −0.07 eV at +3, +0.03 eV at +2, +0.04 eV at +1, +0.01 eV at 0 and −0.02 eV at −1. The results include those changes, while the structures, the relaxation that follows a capture and any other state's energy are the first cell's. Counting from the valence-band top, the first cell alone gave (+1/−1) at 1.60 eV.", "The level (+3/+1) takes more than one electron at once, but there the charge +2 lies 0.07 eV higher, so near that a negative U isn't shown. The level (+1/−1) takes more than one electron at once, but there the charge 0 lies 0.01 eV higher, so near that a negative U isn't shown.", "At a charge of −1, it has 1 P at 2.21 Å, 2 Al at 2.24 to 2.42 Å and 1 In at 2.59 Å, and one P atom has moved 1.2 Å away from it. At a charge of +1, it has 2 P at 2.19 Å and 1 Al at 2.25 Å, and one Al atom has moved 1.0 Å away from it. At a charge of +3, it has 4 P at 2.29 Å.", "These energies put the crystal 12 meV per atom above its competing phases of other formulas, which is within the functional's error, so it is taken as level with them, which narrows the chemical potentials' range or fixes them.", "At a charge of −1 the defect can capture a hole from the valence-band top, which frees 1.56 eV. The atoms then move, by 1.5 amu^½ Å in mass-weighted distance, and give 0.25 eV to phonons, so the emission peaks at 1.31 eV. Of that relaxation, 0.06 eV is the correction for the cell's size, mostly for the ions' polarisation beyond it. The motion and its forces are only those within the cell. By the forces that set off that motion, the phonons' mean energy is 41 meV, and so the Huang–Rhys factor is 6.0. That makes the band 0.24 eV wide at half its height in the cold, and 0.29 eV at 300 K. The two states' parabolas cross 1.8 eV up, which is the classical barrier to capture without light. Any error in HSE06's gap passes into these energies. This capture is at the level (0/−1), 1.56 eV above the valence-band top and 0.85 eV below the conduction-band bottom. That isn't among the levels above, since the state at a charge of 0 misses being stable by 0.01 eV where it comes nearest. In that state, with one unpaired electron and 68% of the atoms' spin on two P, it has 1 P at 2.12 Å and 2 Al at 2.28 to 2.47 Å, and one P atom has moved 1.1 Å away from it. Stiff modes rule the phonons' mean energy, so the Huang–Rhys factor is a lower bound. In our tests in GaN, this method's emission peaks were 0.15 to 0.9 eV too low.", "That near the valence-band top, and at so high a charge, (+3/+1) may not lie in the gap at all, given the error of the correction for the cell's size.", "With the Fermi level at the valence-band top, the formation energy is 9.10 eV at a charge of −2 and 11.76 eV at −3. By these runs those charges are never stable, and in a larger cell the defect may not keep them.", "The size correction reaches 2.1 eV in the first supercell, so the energy at a charge of +3 is less sure. The level (+3/+1) lies inside r²SCAN's own valence band, and would leave the gap if it moved with that edge to HSE06's. Each charge's spin was chosen in PBEsol, at a k-point that splits degenerate levels, so a higher one may be the true one. Only its likeliest places were calculated, so a lower one may have been missed. Only the nearest neighbours are listed, so longer bonds may be left out. HSE06 often makes so wide a gap too narrow, by a few tenths of an eV or, in the widest, by over 2 eV, so levels may lie further from one edge or both than is given, and one just inside the true gap may be missed. The edges' error also passes into the formation energies of charged states, and of those with a shallow or localised carrier."]}, "run_times": {"this_property": ["Our DFT code, r²SCAN single point (8 atoms, 54 k-points): 6 s on 4 vCPUs (AMD EPYC).", "Our DFT code, HSE06 single point (8 atoms, 54 k-points): 10 s on 16 vCPUs (AMD EPYC).", "Our DFT code, r²SCAN single point with band energies (8 atoms, 108 k-points, bands at 4 k-points): 5 s on 4 vCPUs (AMD EPYC).", "Our DFT code, r²SCAN DFPT Γ-point phonons, permittivity and Born charges with their ground state (8 atoms, 5×5×5 k-mesh, 5×5×5 k-mesh for the density and further k-points of its own for the field's response): 13 s on 16 vCPUs (AMD EPYC).", "pydefect, finite-size charge corrections, 46 runs: 2 to 3 s each on 4 vCPUs, summing to 1.8 min.", "Its runs, timed or not, include those on the perfect crystal, and any on an element, but not those behind its hull of competing phases."]}}